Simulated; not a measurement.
{"subject": "A step of wet etching: the Si–C bond of SiF₃–C₂H₅, attacked in water by water, with 3 further water molecules", "context": "The cluster is a free molecule that stands for one site of a low-k film, as made or after a plasma, with no lattice to hold it. The etchant is met in rinses and every aqueous bath. Clusters and etchants are crossed systematically, so this needn't be a workable etch, and one step's rate isn't a film's etch rate.", "cluster_smiles": "C[CH2:2][Si:1](F)(F)F", "etchant_smiles": "[OH2:3]", "numbered_atoms": "1 is the centre, 2 leaves it, and 3 or an atom like it attacks. Protons on N, O, S and halogens are free to move, so the names are of the starting forms.", "total_charge": 0, "method": {"search": "A learned potential (OrbMol-v2), with a correction for the solvent that we fitted to DFT, searched at random for the complexes, intermediates and saddles, with protons passing directly or by way of the other molecules. It kept only paths on which the named etchant breaks the named bond, though a water may bind the centre too, and which leave the cluster's other bonds whole. So an attack by another of the molecules, on another bond or on a capping group may be faster. Most of that search ran on a quicker network that we taught to copy the potential, which then refined the lowest. All structures are closed shells, so no path by way of radicals, or of the solid's own electrons and holes, was searched.", "structures_and_vibrations": "B3LYP-D4 in PySCF, in a C-PCM continuum of water with SMD's radii (but at least 2 Å for metals), then converged the lowest candidates, followed each saddle downhill to both its ends by relaxations in short steps, and gave the vibrations, by differences of its forces. Its basis is def2-SVP on H to F, and def2-TZVP on heavier atoms without the main groups' f functions, with diffuse functions on N, chalcogens and halogens. Every structure, vibration and energy here is from DFT or beyond. ", "energies": "Final energies are single points by PySCF, in the def2-TZVPD basis with density fitting, in SMD's continuum of water at 25 °C, with SMD18's radii for Br and I and at least 2 Å for each metal. Elements past Kr have def2's scalar-relativistic core potentials, and there is no other relativity, no spin–orbit coupling and no counterpoise correction. The second continuum is C-PCM, with 1.2 times the van der Waals radii (1.32 Å for H, and at least 2.4 Å for metals) and no surface tensions. The values in a vacuum are on the same structures. There most ions with two or more negative charges don't bind their last electrons, which only the basis holds in. CCSD(T) is a composite estimate of its basis limit in a vacuum, with ωB97M-V's solvation energy added: Hartree–Fock in quadruple zeta, MP2's correlation extrapolated from triple and quadruple zeta (both by PySCF), and Psi4's DLPNO-CCSD(T) less its local MP2 in triple zeta, with its normal cut-offs, but for a tight one on pairs and looser ones on triples. The bases are jun-cc-pV(n+d)Z for H, B to F and Al to Cl, cc-pwCVnZ for the d block, and aug-cc-pwCVnZ less its highest diffuse shell for the heavier p block, with core potentials from Cu on. The d block's outer cores and the heavier p block's d shells are correlated, and other cores are frozen. On 14 small reactions of ours, the local approximation was 0.014 eV (0.6% of their mean size) from canonical CCSD(T) on average, and at most 0.04 eV (3%), and bound every complex a little too weakly.", "charges_and_bond_orders": "Charges, Wiberg's bond orders (both in intrinsic atomic orbitals) and frontier levels are ωB97M-V's in SMD. Atoms are numbered by their lines in that point's own structure, and angles are in degrees.", "free_energies": "A free energy adds to each method's energy the zero-point and thermal terms of a rigid rotor and harmonic oscillator, with Grimme's free-rotor entropy for soft modes, at 1 mol/L. Each state is the lowest arrangement that was found for it, with no symmetry number or entropy of conformers, so values are for one bond. Changes of conformer and of hydrogen bonds, the moves of protons away from an intermediate's centre or within the reactants' and products' complexes, and a metal's uptake of water are all taken to be fast.", "barriers_and_rates": "The barrier is the largest rise in free energy along the path, from the separate reactants, their complex, or any intermediate that is reached before that rise's top. B3LYP-D4, with estimated thermal terms, judges which minima off the path are so reached. But where such a minimum seemed deep enough to raise the barrier, and its way in lay within about 30 kJ/mol of that top, ωB97M-V at 25 °C settles it for all methods. Every method's barrier is along the path that is lowest by ωB97M-V, which needn't be its own lowest. Rates are Eyring's, with no tunnelling or recrossing. The continuum is that of pure water at 25 °C at every temperature, which is a rough stand-in for a hot or concentrated bath, and its own entropy is counted in the energy. Bringing molecules together costs a gas's entropy here, so a barrier from the separate reactants probably grows too fast with temperature, by roughly 15 kJ/mol in 100 K, and these rates give no reliable activation energy."}, "known_errors": "These calculations missed their check against measurements, in every method. On 31 measured rates of molecules in water, ωB97M-V's barriers are 13 kJ/mol (17%) off on average, which is over a hundredfold in rate. It orders 49 of 53 clearly different pairs of molecules' rates rightly, but its differences are about as far off as the measured ones are large. Against 19 etch rates of Si, Ge and their compounds, each taken as one site's barrier, it's 27 kJ/mol (30%) off, and orders only 16 of 21 clear pairs rightly, so it doesn't predict selectivities. Its 22 activation energies are 30 kJ/mol (51%) too low on average. No molecule tested an oxidation, fluoride's attack on Si, or any bond of Si or Ge but Si–O, and nothing tested HfO₂, ZrO₂, a low-k film or any III–V compound but AlN. In our own tests, three new searches in place of the one, with an earlier and less thorough way of following them up, moved 102 barriers by 4 kJ/mol (6%) on average, 13 of them by over 10, and by at most 26. Converging and vibrating the structures again in a triple-zeta basis on every atom moved 21 smaller cases' barriers by 1.2 kJ/mol (1.4%) on average, and by at most 4. The forces leave out the grid's response. Adding it, on a finer grid, moved 34 structures' free energies by 0.3 kJ/mol on average (0.4% of a typical barrier), and by at most 3.", "separate_reactants": {"about": "The zero of every level is the cluster alone at 1 mol/L, and the etchant together with its waters at 13.8 mol/L, which is pure water's 55.3 shared among such clusters, each in the continuum.", "cluster": {"centre": "Si3", "centre's_charge": 2.03, "centre's_neighbours": [{"atoms": "Si3–C2", "group": "CH₂(C), which leaves", "length_ang": 1.823, "bond_order": 0.83, "charge": -0.77}, {"atoms": "Si3–F4", "group": "F", "length_ang": 1.6, "bond_order": 0.65, "charge": -0.57, "hydrogen_bonds_accepted": 0, "angle_from_the_leaving_atom": 113}, {"atoms": "Si3–F5", "group": "F", "length_ang": 1.6, "bond_order": 0.65, "charge": -0.57, "hydrogen_bonds_accepted": 0, "angle_from_the_leaving_atom": 114}, {"atoms": "Si3–F6", "group": "F", "length_ang": 1.599, "bond_order": 0.66, "charge": -0.57, "hydrogen_bonds_accepted": 0, "angle_from_the_leaving_atom": 113}], "highest_filled_eV": -11.479, "lowest_empty_eV": 0.902}, "etchant_with_its_waters": {"molecules": "4 H₂O", "highest_filled_eV": -11.552}}, "mechanism": "associative: the centre takes a new group, and the bond breaks afterwards", "lowest_path_found": [{"point": "the reactants' complex", "molecules": "SiC₂H₅F₃ + 4 H₂O", "free_energy_at_25_C_kJ_per_mol": {"ωB97M-V": 23.4, "PBE0-D3(BJ)": 23.8, "r²SCAN-D4": 21.5, "LC-ωPBE-D3(BJ)": 24.3, "CCSD(T)": 26.1, "ωB97M-V in C-PCM": 30.6}, "energy_without_thermal_terms_by_ωB97M-V_kJ_per_mol": -20.0, "centre": "Si3", "centre's_charge": 2.02, "centre's_neighbours": [{"atoms": "Si3–C2", "group": "CH₂(C), which leaves", "length_ang": 1.823, "bond_order": 0.83, "charge": -0.76}, {"atoms": "Si3–F4", "group": "F", "length_ang": 1.603, "bond_order": 0.65, "charge": -0.58, "hydrogen_bonds_accepted": 0, "angle_from_the_leaving_atom": 113}, {"atoms": "Si3–F5", "group": "F", "length_ang": 1.598, "bond_order": 0.66, "charge": -0.57, "hydrogen_bonds_accepted": 0, "angle_from_the_leaving_atom": 114}, {"atoms": "Si3–F6", "group": "F", "length_ang": 1.6, "bond_order": 0.65, "charge": -0.57, "hydrogen_bonds_accepted": 0, "angle_from_the_leaving_atom": 114}]}, {"point": "saddle 1", "what": "Between the two ends of its descents, Si3–O9 forms.", "unstable_mode_per_cm": "51i", "that_mode_mostly_changes": ["Si3–O9"], "free_energy_at_25_C_kJ_per_mol": {"ωB97M-V": 32.1, "PBE0-D3(BJ)": 37.3, "r²SCAN-D4": 34.1, "LC-ωPBE-D3(BJ)": 36.8, "CCSD(T)": 34.8, "ωB97M-V in C-PCM": 36.8}, "energy_without_thermal_terms_by_ωB97M-V_kJ_per_mol": -10.1, "note": "By ωB97M-V, with the thermal terms, it lies under a neighbouring minimum, and so is no barrier from that side.", "centre": "Si3", "centre's_charge": 1.99, "centre's_neighbours": [{"atoms": "Si3–C2", "group": "CH₂(C), which leaves", "length_ang": 1.832, "bond_order": 0.82, "charge": -0.75}, {"atoms": "Si3–F4", "group": "F", "length_ang": 1.619, "bond_order": 0.62, "charge": -0.59, "hydrogen_bonds_accepted": 0, "angle_from_the_leaving_atom": 107}, {"atoms": "Si3–F5", "group": "F", "length_ang": 1.601, "bond_order": 0.65, "charge": -0.57, "hydrogen_bonds_accepted": 0, "angle_from_the_leaving_atom": 117}, {"atoms": "Si3–F6", "group": "F", "length_ang": 1.602, "bond_order": 0.65, "charge": -0.57, "hydrogen_bonds_accepted": 0, "angle_from_the_leaving_atom": 118}, {"atoms": "Si3–O9", "group": "OH₂", "length_ang": 2.779, "bond_order": 0.09, "charge": -0.81, "hydrogen_bonds_accepted": 0, "angle_from_the_leaving_atom": 83}], "other_imaginary_modes_counted_as_real_per_cm": ["27i"]}, {"point": "intermediate 1", "what": "an adduct", "molecules": "SiC₂H₇OF₃ + 3 H₂O", "free_energy_at_25_C_kJ_per_mol": {"ωB97M-V": 33.5, "PBE0-D3(BJ)": 35.6, "r²SCAN-D4": 32.1, "LC-ωPBE-D3(BJ)": 33.4, "CCSD(T)": 38.9, "ωB97M-V in C-PCM": 37.6}, "energy_without_thermal_terms_by_ωB97M-V_kJ_per_mol": -19.6, "centre": "Si3", "centre's_charge": 1.94, "centre's_neighbours": [{"atoms": "Si3–C2", "group": "CH₂(C), which leaves", "length_ang": 1.863, "bond_order": 0.77, "charge": -0.74}, {"atoms": "Si3–F4", "group": "F", "length_ang": 1.638, "bond_order": 0.6, "charge": -0.6, "hydrogen_bonds_accepted": 0, "angle_from_the_leaving_atom": 119}, {"atoms": "Si3–F5", "group": "F", "length_ang": 1.685, "bond_order": 0.54, "charge": -0.64, "hydrogen_bonds_accepted": 0, "angle_from_the_leaving_atom": 97}, {"atoms": "Si3–F6", "group": "F", "length_ang": 1.636, "bond_order": 0.61, "charge": -0.6, "hydrogen_bonds_accepted": 0, "angle_from_the_leaving_atom": 119}, {"atoms": "Si3–O10", "group": "OH₂", "length_ang": 1.93, "bond_order": 0.38, "charge": -0.73, "hydrogen_bonds_accepted": 0, "angle_from_the_leaving_atom": 94}]}, {"point": "saddle 2", "what": "Between the two ends of its descents, Si3–C2 breaks, H20 moves from O9 to C2 and H21 moves from O8 to O9.", "unstable_mode_per_cm": "1283i", "that_mode_mostly_changes": ["O9–H20", "C2–H20"], "free_energy_at_25_C_kJ_per_mol": {"ωB97M-V": 148.3, "PBE0-D3(BJ)": 144.0, "r²SCAN-D4": 128.9, "LC-ωPBE-D3(BJ)": 145.1, "CCSD(T)": 161.7, "ωB97M-V in C-PCM": 156.5}, "energy_without_thermal_terms_by_ωB97M-V_kJ_per_mol": 104.6, "centre": "Si3", "centre's_charge": 1.96, "centre's_neighbours": [{"atoms": "Si3–C2", "group": "CH₃(C), which leaves", "length_ang": 2.048, "bond_order": 0.45, "charge": -0.7}, {"atoms": "Si3–F4", "group": "F", "length_ang": 1.642, "bond_order": 0.6, "charge": -0.6, "hydrogen_bonds_accepted": 0, "angle_from_the_leaving_atom": 113}, {"atoms": "Si3–F5", "group": "F", "length_ang": 1.683, "bond_order": 0.52, "charge": -0.64, "hydrogen_bonds_accepted": 0, "angle_from_the_leaving_atom": 85}, {"atoms": "Si3–F6", "group": "F", "length_ang": 1.683, "bond_order": 0.52, "charge": -0.64, "hydrogen_bonds_accepted": 0, "angle_from_the_leaving_atom": 87}, {"atoms": "Si3–O8", "group": "OH", "length_ang": 1.649, "bond_order": 0.76, "charge": -0.92, "hydrogen_bonds_accepted": 0, "angle_from_the_leaving_atom": 130}], "other_changing_bonds": [{"atoms": "C2–H20", "length_ang": 1.362, "bond_order": 0.43}, {"atoms": "O9–H20", "length_ang": 1.296, "bond_order": 0.35}]}, {"point": "the products' complex", "molecules": "SiHOF₃ + C₂H₆ + 3 H₂O", "free_energy_at_25_C_kJ_per_mol": {"ωB97M-V": -66.5, "PBE0-D3(BJ)": -63.3, "r²SCAN-D4": -74.5, "LC-ωPBE-D3(BJ)": -63.4, "CCSD(T)": -68.3, "ωB97M-V in C-PCM": -64.1}, "energy_without_thermal_terms_by_ωB97M-V_kJ_per_mol": -98.2, "centre": "Si3", "centre's_charge": 2.12, "centre's_neighbours": [{"atoms": "Si3–C2", "group": "CH₃(C), which leaves", "length_ang": 3.741, "bond_order": 0, "charge": -0.48}, {"atoms": "Si3–F4", "group": "F", "length_ang": 1.591, "bond_order": 0.65, "charge": -0.57, "hydrogen_bonds_accepted": 0}, {"atoms": "Si3–F5", "group": "F", "length_ang": 1.593, "bond_order": 0.65, "charge": -0.57, "hydrogen_bonds_accepted": 0}, {"atoms": "Si3–F6", "group": "F", "length_ang": 1.596, "bond_order": 0.64, "charge": -0.57, "hydrogen_bonds_accepted": 0}, {"atoms": "Si3–O8", "group": "OH", "length_ang": 1.573, "bond_order": 0.9, "charge": -0.95, "hydrogen_bonds_accepted": 0}]}], "barrier": {"at_25_C_kJ_per_mol": {"ωB97M-V": 148.3, "PBE0-D3(BJ)": 144.0, "r²SCAN-D4": 128.9, "LC-ωPBE-D3(BJ)": 145.1, "CCSD(T)": 161.7, "ωB97M-V in C-PCM": 156.5}, "range_over_the_methods_kJ_per_mol": 32.8, "that_range_as_percent_of_ωB97M-V's_barrier": 22, "by_ωB97M-V_it_runs": "from the separate reactants to saddle 2", "its_parts_by_ωB97M-V_kJ_per_mol": {"energy_in_a_vacuum": 164.5, "the_continuum": -59.9, "zero_point_energy": -2.4, "thermal_enthalpy": -1.9, "minus_T_times_entropy": 48.0}, "the_same_rise_by_the_structures'_B3LYP-D4_kJ_per_mol": 154.7}, "rates": [{"celsius": 25, "barrier_by_ωB97M-V_kJ_per_mol": 148.3, "log10_of_the_rate_per_second_in_pure_water": {"ωB97M-V": -13.2, "PBE0-D3(BJ)": -12.4, "r²SCAN-D4": -9.8, "LC-ωPBE-D3(BJ)": -12.6, "CCSD(T)": -15.5, "ωB97M-V in C-PCM": -14.6}}, {"celsius": 80, "barrier_by_ωB97M-V_kJ_per_mol": 157.5, "log10_of_the_rate_per_second_in_pure_water": {"ωB97M-V": -10.4, "PBE0-D3(BJ)": -9.8, "r²SCAN-D4": -7.6, "LC-ωPBE-D3(BJ)": -10.0, "CCSD(T)": -12.4, "ωB97M-V in C-PCM": -11.7}}, {"celsius": 160, "barrier_by_ωB97M-V_kJ_per_mol": 171.0, "log10_of_the_rate_per_second_in_pure_water": {"ωB97M-V": -7.7, "PBE0-D3(BJ)": -7.1, "r²SCAN-D4": -5.3, "LC-ωPBE-D3(BJ)": -7.3, "CCSD(T)": -9.3, "ωB97M-V in C-PCM": -8.7}}], "another_path": {"mechanism": "associative: the centre takes a new group, and the bond breaks afterwards", "points": ["the reactants' complex", {"point": "saddle 3", "what": "Between the two ends of its descents, Si3–O8 forms, H19 moves from O8 to O10 and H23 moves from O10 to O7.", "unstable_mode_per_cm": "424i", "that_mode_mostly_changes": ["O10–H23", "O7–H23"], "free_energy_at_25_C_kJ_per_mol": {"ωB97M-V": 65.6, "PBE0-D3(BJ)": 60.6, "r²SCAN-D4": 52.0, "LC-ωPBE-D3(BJ)": 60.5, "CCSD(T)": 79.1, "ωB97M-V in C-PCM": 76.0}, "energy_without_thermal_terms_by_ωB97M-V_kJ_per_mol": 16.6, "centre": "Si3", "centre's_charge": 1.92, "centre's_neighbours": [{"atoms": "Si3–C2", "group": "CH₂(C), which leaves", "length_ang": 1.871, "bond_order": 0.75, "charge": -0.74}, {"atoms": "Si3–F4", "group": "F", "length_ang": 1.657, "bond_order": 0.58, "charge": -0.61, "hydrogen_bonds_accepted": 0, "angle_from_the_leaving_atom": 117}, {"atoms": "Si3–F5", "group": "F", "length_ang": 1.715, "bond_order": 0.52, "charge": -0.65, "hydrogen_bonds_accepted": 0, "angle_from_the_leaving_atom": 97}, {"atoms": "Si3–F6", "group": "F", "length_ang": 1.663, "bond_order": 0.58, "charge": -0.61, "hydrogen_bonds_accepted": 0, "angle_from_the_leaving_atom": 117}, {"atoms": "Si3–O8", "group": "OH", "length_ang": 1.801, "bond_order": 0.51, "charge": -0.84, "hydrogen_bonds_accepted": 2, "angle_from_the_leaving_atom": 97}], "other_changing_bonds": [{"atoms": "O7–H23", "length_ang": 1.162, "bond_order": 0.47}, {"atoms": "O8–H19", "length_ang": 1.572, "bond_order": 0.17}, {"atoms": "O10–H19", "length_ang": 1.021, "bond_order": 0.67}, {"atoms": "O10–H23", "length_ang": 1.265, "bond_order": 0.37}]}, {"point": "intermediate 2", "what": "an adduct", "molecules": "SiC₂H₆OF₃⁻ + H₃O⁺ + 2 H₂O", "free_energy_at_25_C_kJ_per_mol": {"ωB97M-V": 32.5, "PBE0-D3(BJ)": 31.7, "r²SCAN-D4": 26.2, "LC-ωPBE-D3(BJ)": 29.6, "CCSD(T)": 43.3, "ωB97M-V in C-PCM": 44.3}, "energy_without_thermal_terms_by_ωB97M-V_kJ_per_mol": -16.7, "centre": "Si3", "centre's_charge": 1.91, "centre's_neighbours": [{"atoms": "Si3–C2", "group": "CH₂(C), which leaves", "length_ang": 1.872, "bond_order": 0.75, "charge": -0.74}, {"atoms": "Si3–F4", "group": "F", "length_ang": 1.727, "bond_order": 0.49, "charge": -0.66, "hydrogen_bonds_accepted": 0, "angle_from_the_leaving_atom": 95}, {"atoms": "Si3–F5", "group": "F", "length_ang": 1.648, "bond_order": 0.6, "charge": -0.6, "hydrogen_bonds_accepted": 0, "angle_from_the_leaving_atom": 119}, {"atoms": "Si3–F6", "group": "F", "length_ang": 1.753, "bond_order": 0.45, "charge": -0.63, "hydrogen_bonds_accepted": 1, "angle_from_the_leaving_atom": 93}, {"atoms": "Si3–O7", "group": "OH", "length_ang": 1.703, "bond_order": 0.65, "charge": -0.85, "hydrogen_bonds_accepted": 1, "angle_from_the_leaving_atom": 122}], "imaginary_modes_counted_as_real_per_cm": ["3i"]}, {"point": "saddle 4", "what": "Between the two ends of its descents, Si3–O9 forms, Si3–C2 breaks, H17 moves from O10 to O8, H18 moves from O8 to O9 and H20 moves from O9 to C2.", "unstable_mode_per_cm": "1243i", "that_mode_mostly_changes": ["O9–H20", "C2–H20"], "free_energy_at_25_C_kJ_per_mol": {"ωB97M-V": 148.5, "PBE0-D3(BJ)": 142.6, "r²SCAN-D4": 127.4, "LC-ωPBE-D3(BJ)": 144.7, "CCSD(T)": 161.8, "ωB97M-V in C-PCM": 155.1}, "energy_without_thermal_terms_by_ωB97M-V_kJ_per_mol": 103.6, "centre": "Si3", "centre's_charge": 1.97, "centre's_neighbours": [{"atoms": "Si3–C2", "group": "CH₃(C), which leaves", "length_ang": 2.044, "bond_order": 0.45, "charge": -0.69}, {"atoms": "Si3–F4", "group": "F", "length_ang": 1.683, "bond_order": 0.52, "charge": -0.64, "hydrogen_bonds_accepted": 0, "angle_from_the_leaving_atom": 86}, {"atoms": "Si3–F5", "group": "F", "length_ang": 1.637, "bond_order": 0.6, "charge": -0.6, "hydrogen_bonds_accepted": 0, "angle_from_the_leaving_atom": 113}, {"atoms": "Si3–F6", "group": "F", "length_ang": 1.667, "bond_order": 0.53, "charge": -0.63, "hydrogen_bonds_accepted": 0, "angle_from_the_leaving_atom": 87}, {"atoms": "Si3–O7", "group": "OH", "length_ang": 1.665, "bond_order": 0.72, "charge": -0.87, "hydrogen_bonds_accepted": 1, "angle_from_the_leaving_atom": 132}, {"atoms": "Si3–O9", "group": "OH₂", "length_ang": 3.04, "bond_order": 0, "charge": -0.68, "hydrogen_bonds_accepted": 1, "angle_from_the_leaving_atom": 58}], "other_changing_bonds": [{"atoms": "C2–H20", "length_ang": 1.345, "bond_order": 0.45}, {"atoms": "O9–H20", "length_ang": 1.316, "bond_order": 0.33}]}, "the products' complex"], "barrier_at_25_C_kJ_per_mol": {"ωB97M-V": 148.5, "PBE0-D3(BJ)": 142.6, "r²SCAN-D4": 127.4, "LC-ωPBE-D3(BJ)": 144.7, "CCSD(T)": 161.8, "ωB97M-V in C-PCM": 155.1}}, "net_reaction": {"about": "That bond's reaction with the neutral reagent, between separate molecules in the continuum with no explicit water, each at 1 mol/L but for water, which is pure. Against eight measured equilibria, ωB97M-V's net reactions are 28 kJ/mol (109%) too favourable for the four in which HF replaces a borate's OH, and 6 (47%) off on average for the rest.", "smiles": "CC[Si](F)(F)F + O >> CC + O[Si](F)(F)F", "free_energy_at_25_C_kJ_per_mol": {"ωB97M-V": -89.5, "PBE0-D3(BJ)": -84.6, "r²SCAN-D4": -95.1, "LC-ωPBE-D3(BJ)": -84.1, "CCSD(T)": -93.3, "ωB97M-V in C-PCM": -96.9}, "energy_without_thermal_terms_by_ωB97M-V_kJ_per_mol": -77.5}, "starts_in_the_search": 8702, "series": ["SiF₃ bound to an organic group, in which what changes is the group that leaves", "SiF₃–C₂H₅ with each etchant"], "structures_ang": {"the separate cluster": ["C 1.249 0.736 0.017", "C -0.273 0.627 -0.190", "Si -0.954 -1.040 0.101", "F -0.321 -2.160 -0.850", "F -0.717 -1.578 1.589", "F -2.534 -1.128 -0.132", "H 1.799 0.067 -0.662", "H 1.586 1.765 -0.180", "H 1.536 0.480 1.049", "H -0.554 0.911 -1.220", "H -0.815 1.319 0.478"], "the reactants' complex": ["C 1.030 1.185 1.545", "C 0.560 1.396 0.095", "Si 1.836 1.055 -1.162", "F 3.111 2.016 -1.019", "F 1.337 1.259 -2.666", "F 2.448 -0.422 -1.096", "O -0.620 -1.294 -1.954", "O 0.272 -2.341 0.419", "O -2.769 -0.163 -0.657", "O -1.767 -1.059 1.747", "H 1.349 0.146 1.718", "H 1.873 1.846 1.801", "H 0.209 1.403 2.245", "H -0.306 0.758 -0.137", "H 0.228 2.437 -0.066", "H 0.034 -2.001 -0.480", "H -0.956 -1.954 -2.578", "H -0.979 -1.515 1.359", "H 1.141 -1.957 0.609", "H -1.426 -0.859 -1.579", "H -2.741 0.805 -0.681", "H -2.466 -0.405 0.254", "H -1.400 -0.339 2.283"], "saddle 1": ["C 0.330 -0.698 2.052", "C -0.434 -1.284 0.851", "Si -2.188 -0.762 0.777", "F -2.980 -1.579 1.929", "F -3.016 -1.175 -0.529", "F -2.541 0.745 1.188", "O 0.843 2.331 -0.017", "O 0.477 -0.670 -2.814", "O -1.273 0.896 -1.256", "O 2.386 0.251 -1.057", "H -0.146 -0.964 3.009", "H 1.361 -1.082 2.074", "H 0.383 0.400 2.000", "H 0.068 -1.037 -0.094", "H -0.459 -2.387 0.915", "H 1.038 3.235 -0.312", "H 0.809 2.382 0.951", "H 0.346 -1.615 -2.644", "H 1.227 -0.408 -2.226", "H -0.600 1.459 -0.821", "H -0.746 0.325 -1.857", "H 3.194 0.611 -1.452", "H 1.922 1.027 -0.667"], "intermediate 1": ["C -0.446 1.855 -1.348", "C 0.503 0.641 -1.354", "Si 1.958 0.856 -0.211", "F 1.917 2.035 0.926", "F 2.877 1.841 -1.222", "F 3.136 -0.278 -0.193", "O -2.155 -1.757 0.544", "O -1.227 0.388 2.052", "O 0.468 -2.677 0.581", "O 1.198 -0.217 1.202", "H -1.275 1.712 -2.059", "H 0.079 2.782 -1.631", "H -0.889 2.019 -0.353", "H -0.055 -0.272 -1.098", "H 0.904 0.493 -2.371", "H -2.490 -1.524 -0.337", "H -1.681 -0.311 1.527", "H -2.844 -2.322 0.932", "H -1.571 1.227 1.709", "H -0.492 -2.470 0.496", "H 0.747 -2.958 -0.305", "H 1.020 -1.175 0.949", "H 0.318 0.113 1.561"], "saddle 2": ["C -2.421 0.515 0.466", "C -1.612 -0.680 0.982", "Si -0.161 -1.720 -0.022", "F -0.721 -3.079 -0.754", "F 0.048 -2.557 1.423", "F -0.569 -0.799 -1.371", "O 2.337 0.386 -2.063", "O 1.458 -1.434 -0.150", "O 0.428 0.818 1.615", "O 1.081 2.246 -0.457", "H -2.024 1.461 0.862", "H -3.471 0.435 0.786", "H -2.399 0.570 -0.630", "H -2.117 -1.606 0.629", "H -1.692 -0.809 2.073", "H 2.004 0.305 -2.972", "H 3.301 0.457 -2.152", "H 1.682 2.984 -0.274", "H 1.737 -0.840 -0.881", "H -0.408 -0.078 1.192", "H 1.228 0.375 1.944", "H 0.721 1.397 0.832", "H 1.571 1.653 -1.077"], "the products' complex": ["C 0.178 -0.506 -2.435", "C -0.967 0.044 -1.585", "Si -0.263 -2.380 1.176", "F -0.561 -3.160 -0.177", "F -0.146 -3.521 2.282", "F -1.599 -1.580 1.531", "O -1.501 1.405 2.188", "O 1.024 -1.480 1.094", "O 1.140 0.966 1.596", "O 1.702 2.439 -0.646", "H 0.855 0.298 -2.772", "H -0.197 -1.015 -3.337", "H 0.786 -1.233 -1.873", "H -1.666 -0.754 -1.288", "H -1.551 0.799 -2.136", "H -1.856 0.503 2.139", "H -1.683 1.693 3.097", "H 2.595 2.818 -0.654", "H 1.077 -0.447 1.290", "H -0.594 0.521 -0.665", "H 1.353 1.489 0.784", "H 0.212 1.212 1.837", "H 1.661 1.891 -1.446"], "saddle 3": ["C 1.745 1.726 -2.003", "C 0.285 1.718 -1.515", "Si -0.480 0.011 -1.478", "F -1.814 -0.208 -0.519", "F -1.551 0.243 -2.796", "F 0.259 -1.170 -2.386", "O -1.067 -1.303 3.230", "O 0.452 -0.600 -0.063", "O -0.568 -2.784 1.192", "O 0.157 0.536 2.242", "H 2.386 1.078 -1.382", "H 2.175 2.740 -1.971", "H 1.825 1.366 -3.041", "H 0.237 2.127 -0.490", "H -0.322 2.386 -2.147", "H 1.386 -0.767 -0.257", "H -0.971 -1.982 2.467", "H -0.373 1.343 2.141", "H 0.308 0.165 1.303", "H -2.015 -1.107 3.322", "H -1.337 -3.110 0.700", "H -0.193 -2.044 0.642", "H -0.524 -0.366 2.810"], "intermediate 2": ["C -1.336 0.249 -1.116", "C -0.733 1.662 -1.225", "Si 0.463 2.055 0.160", "F -0.653 3.014 1.064", "F 1.441 3.375 0.024", "F 1.749 1.117 -0.575", "O 0.638 1.043 1.519", "O 2.230 -1.501 -0.774", "O -1.421 -2.518 1.256", "O 0.944 -1.490 1.443", "H -0.555 -0.527 -1.131", "H -2.026 0.040 -1.949", "H -1.904 0.124 -0.179", "H -1.542 2.410 -1.236", "H -0.198 1.759 -2.185", "H 0.066 1.300 2.259", "H 0.021 -1.915 1.352", "H 1.756 -1.909 -1.515", "H 2.093 -0.530 -0.874", "H -1.872 -2.177 0.466", "H -1.421 -3.484 1.150", "H 0.812 -0.470 1.507", "H 1.446 -1.628 0.559"], "saddle 4": ["C 1.389 1.773 0.898", "C 1.788 0.393 0.365", "Si 0.810 -1.374 0.679", "F 1.925 -2.040 -0.392", "F 1.426 -2.239 1.924", "F -0.212 -0.538 1.696", "O -0.490 -2.071 -0.093", "O -2.162 1.273 -0.882", "O 0.161 0.411 -1.694", "O -3.057 -1.131 -0.007", "H 0.903 2.369 0.112", "H 0.693 1.692 1.743", "H 2.280 2.324 1.236", "H 2.367 -0.126 1.162", "H 2.555 0.445 -0.425", "H -0.274 -2.622 -0.861", "H -2.592 0.441 -0.550", "H -0.744 0.786 -1.424", "H -2.737 1.597 -1.592", "H 0.885 0.207 -0.615", "H 0.604 1.105 -2.210", "H -2.156 -1.536 0.017", "H -3.363 -1.141 0.913"]}, "run_times": ["search by a learned potential (OrbMol-v2) plus a model of solvation, 3 runs (11 to 23 atoms): 17 to 1,230 s each on 16 vCPUs (AMD EPYC).", "convergence of saddles, with the descents to their ends, by B3LYP-D4 in C-PCM water, in PySCF, 4 runs (23 atoms): 414 to 713 s each on 8 vCPUs (AMD EPYC, Intel Xeon).", "relaxation of the lowest candidates by B3LYP-D4 in C-PCM water, in PySCF, 5 runs (23 atoms): 262 to 425 s each on 8 vCPUs (AMD EPYC).", "vibrations by B3LYP-D4 in C-PCM water, in PySCF, 9 runs (23 atoms): 409 to 693 s each on 16 vCPUs (AMD EPYC, Intel Xeon).", "def2-TZVPD single points in PySCF, in four functionals in SMD water, and in ωB97M-V also in C-PCM and a vacuum, 14 runs (3 to 23 atoms): 18 to 722 s each on 4 vCPUs (AMD EPYC, Intel Xeon).", "relaxation of the lowest candidates by B3LYP-D4 in C-PCM water, in PySCF, 5 runs (3 to 12 atoms): 16 to 133 s each on 4 vCPUs (AMD EPYC).", "vibrations by B3LYP-D4 in C-PCM water, in PySCF, 5 runs (3 to 12 atoms): 7 to 235 s each on 4 vCPUs (AMD EPYC, Intel Xeon).", "search by a learned potential (OrbMol-v2) plus a model of solvation, 3 runs (3 to 8 atoms): 10 to 93 s each on 4 vCPUs (AMD EPYC)."]}